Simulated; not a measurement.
{"formula": "Ra2Cu2O3", "space_group": "C2/m", "property": "spin–orbit splittings at the band edges", "method": {"name": "r²SCAN with spin–orbit coupling", "program": "dft", "known_error": "In our tests on 11 semiconductors with no atom heavier than tellurium, r²SCAN's split-off energies were typically 5% under the measured ones (in Carrier and Wei, arXiv:cond-mat/0403409), while its gaps are usually too narrow, and its spin splittings have had only one test against measurement (Sakano et al., arXiv:1205.3005)."}, "notes": ["The bands, and so the gap, were made self-consistent with spin–orbit coupling, with no atom moved.", "The crystal has an inversion, which with time reversal keeps every level twofold, so no band's spins are split.", "Coordinates of k are in the reciprocal axes of the conventional cell.", "The remaining notes are on the crystal's structure and ground state.", "Nearly all the compounds of Ra from which the hull is built are copies of like elements' compounds, so a missing competing phase is likelier than usual.", "r²SCAN binds monovalent Cu in oxides too weakly against divalent Cu and the metal, by about 0.1 eV for each Cu atom in our test against measurement. So it makes Cu₂O unstable against CuO and Cu, though the real one is stable.", "r²SCAN puts Cu's and Ag's filled d levels too high, so such a compound's gap is typically 0.8 to 1.5 eV too narrow, and can close."], "structure": {"cell": {"a": 13.588, "b": 4.211, "c": 5.659, "beta": 101.41}, "sites": [["Ra", "4i", 0.3664, 0, 0.7078], ["Cu", "4i", 0.0839, 0, 0.7887], ["O", "2a", 0, 0, 0], ["O", "4i", 0.1693, 0, 0.5922]], "relaxed_in": "r²SCAN", "starting_structure": "a guess, made by putting other elements into another crystal's structure, with its cell estimated from like compounds, by learned potentials and a fit to DFT's volumes"}, "values": {"r²SCAN_gap_without_the_coupling_eV": 1.8, "r²SCAN_gap_with_the_coupling_eV": 1.77, "valence_top_at": "zone-boundary point k = (1, 0, −0.5)", "conduction_bottom_at": "Γ", "valence_spin_splitting_meV": 0, "valence_spin_splitting_coefficient_α_eV_Å": 0, "conduction_spin_splitting_meV": 0, "conduction_spin_splitting_coefficient_α_eV_Å": 0}, "ground_state": {"method": "r²SCAN", "program": "dft", "energy_above_hull_meV_per_atom": 3, "magnetic_order": "none"}, "notes_on_the_results": {"notes": ["Without the coupling, neither edge is a threefold level that lies clear of the other bands, so no split-off energy is given."]}, "run_times": {"this_property": ["r²SCAN+SOC single point with band energies (7 atoms, 72 k-points, with a search for the band edges over many further k-points): 3.8 min on 16 vCPUs (Intel Xeon)."]}}